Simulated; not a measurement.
{"subject": "Diffusion of one Mo adatom on Ir(111) under 3% of biaxial tension", "series": ["Adatoms on Ir(111) under 3% of biaxial tension, in which the adatom changes", "Mo adatoms on Ir(111), under strain, in which the biaxial strain changes"], "substrate": "The cell has Ir₆₄ and one adatom, in 11.17 × 11.17 Å at 60°, and is 22.1 Å high. It was cut from the fcc crystal (a = 3.834 Å in r²SCAN+rVV10), with close-packed rows along x, and its lowest 32 atoms are held. The clean slab was relaxed in each semilocal method, also from one random shake, which found nothing lower by over 0.02 eV. No other reconstruction was tried, whatever the real face does.", "method": {"r²SCAN+rVV10": "Plane-wave PAW in the DFT code, with a cutoff of 570 eV (the middle of a smooth one), 3 × 3 k-points centred on Γ, Gaussian smearing of 0.15 eV extrapolated to zero, and a dipole correction. Sites and saddles were run without spin, unless a test of each found a lower magnetic state. Each site and saddle is converged to 0.03 eV/Å on DFT's own forces, and each saddle's DFT curvature along its path is negative or nearly zero, unless a doubt says otherwise. Forces had an SCF tolerance of 1e-6 eV an atom, which is looser than the default. Each energy had the default, and the program's search for lower electronic states.", "PBEsol": "Converged in the same way at its own lattice constant (-0.1%), with a cutoff of 420 eV. Its points began at r²SCAN+rVV10's, and it had no search of its own for other sites or paths.", "RPBE": "Converged in the same way at its own lattice constant (+1.4%), with a cutoff of 420 eV. Its points began at r²SCAN+rVV10's, and it had no search of its own for other sites or paths.", "search": "The learned potential PET-MAD-S v1.6.0 and then PET-OMAD-S v1.0.0, corrected to this case's 11 r²SCAN+rVV10 points, proposed the structures. From 6 unlike places it found 2 sites and traced 2 paths between sites, and 4 exchanges with one surface atom, of which DFT followed the lowest if it came within about 0.6 eV of the hops. Every energy here is DFT's, but which sites a saddle joins, and the stability of each point in other directions, rest on that corrected potential. An exchange that DFT didn't follow can still end far below the adatom's lowest site.", "left_out": "The energies have no zero-point or thermal part, and no spin–orbit coupling. The cell is neutral, and the surface has no defects but those named."}, "known_errors": ["No measurement on a strained, capped, alloyed or partly covered metal was compared. Against 87 measured barriers on flat faces, mostly of metals, r²SCAN+rVV10's median error is 26% (0.08 eV), more often too high than too low, which misses our mark of 20%. Between cases that share an adatom or a substrate and differ by over 0.1 eV, it has the right order in 169 of 186 pairs, with a mean error of 47% of the mean difference. The measurements have errors too, and those of different laboratories sometimes differ severalfold. On the 67 that all three have, the median errors are 25% in r²SCAN+rVV10, 26% in PBEsol and 19% in RPBE.", "Against 26 measured adsorption energies of metal atoms, nearly all on metals, r²SCAN+rVV10's median error is 26% (0.53 eV; always guessing the measured median gives 15%), and it binds too strongly in 21. That misses our mark of 10%.", "A harder search from other starts, begun on another potential, was made for 24 random cases of this sort. It changed none of 31 barriers by over 0.03 eV, and 2 more had a value in only one of the searches. Rearranged structures are only met by chance, and it met one over 0.1 eV below the usual search's lowest in 1 of those cases. In one its lowest site was 1.6 eV (20%) higher.", "In 15 random cases on flat metals, two more layers with a finer k-mesh and more vacuum changed barriers by a mean of 0.01 eV (2% of their mean size) and at most 0.03 eV, and adsorption energies by a mean of 0.04 eV (1% or less of their mean size) and at most 0.14 eV. In 1 case the larger cell gave no barrier. In one more the two cells' lowest sites were unlike structures, 2.8 eV apart.", "In 11 random cases on flat metals, a wider cell changed barriers by a mean of 0.01 eV (3% of their mean size) and at most 0.07 eV, and adsorption energies by a mean of 0.04 eV (1% of their mean size) and at most 0.11 eV. In one more the two cells' lowest sites were unlike structures, 1.1 eV apart."], "meanings": "An adsorption energy is from the clean slab and the free atom, and is negative where the atom binds. A barrier for hopping is the highest saddle on the lowest route that was found from the adatom's lowest site to a copy of it, less that site's energy. A structure counts as rearranged, and not as a site, if an atom of the slab has left its place, or if the adatom lies over 2 Å below where it would touch the slab from above (by covalent radii).", "doubts": ["Some of these results are doubtful; see the notes after them."], "energies_eV": {"barrier for hopping, in the easiest direction": {"r²SCAN+rVV10": 0.631, "PBEsol": 0.643, "RPBE": 0.605}, "adsorption energy": {"r²SCAN+rVV10": -5.416, "PBEsol": -6.38, "RPBE": -5.115}}, "agreement_between_methods": ["The barrier for hopping spans 0.038 eV among these 3 methods, or 6% of their mean size.", "The adsorption energy spans 1.265 eV among these 3 methods, or 22% of their mean size.", "They agree on the sign of each energy that more than one of them gives."], "rates_per_second": {"about": "At 25, 100, 250 and 400 °C, for crossing one copy of that saddle from the site that its barrier counts from, by transition-state theory with no tunnelling or recrossing. Every method takes r²SCAN+rVV10's prefactors, which treat the adatom alone, on a held slab, as a quantum harmonic oscillator. The prefactors haven't been checked against measurements, and an error of 0.1 eV in a barrier changes a rate 49-fold at 25 °C and 5.6-fold at 400 °C.", "hopping, in the easiest direction": {"prefactor": "3.7e12, 3.6e12, 3.6e12, 3.6e12 (from vibrations of 4.6, 4.6 and 7.5 THz at the site, and 5.9 and 7.6 THz across the saddle)", "r²SCAN+rVV10": "7.9e1, 1.1e4, 3.0e6, 6.9e7", "PBEsol": "5.0e1, 7.5e3, 2.3e6, 5.6e7", "RPBE": "2.2e2, 2.5e4, 5.4e6, 1.1e8", "fastest_over_slowest": "4.4, 3.3, 2.3, 1.9"}}, "routes_in_r²SCAN+rVV10": {"barrier for hopping, in the easiest direction": "Routes of this height span the whole plane. On the corrected potential one of them has 2 moves, of 1.6 and 1.6 Å, and advances by (2.8, 0.0) Å."}, "sites_and_saddles_in_r²SCAN+rVV10": {"lowest site": {"place": "an hcp hollow (above an atom of the second layer)", "nearest_neighbours_A": "3 Ir at 2.35", "height_over_the_clean_slab's_outermost_atom_A": 1.54, "most_displaced_atom_of_the_slab": "Ir, by 0.23 Å", "adatom's_Bader_charge_e": 0.86, "adatom's_Hirshfeld_moment_muB": 0.0, "change_in_the_work_function_eV": -0.81, "atoms_around_the_adatom_A": "Mo 0.00 0.00 0.00; Ir 0.00 -1.83 -1.47; Ir 1.58 0.91 -1.47; Ir -1.58 0.91 -1.47; Ir 0.00 3.26 -1.53; Ir 2.82 -1.63 -1.53; Ir -2.82 -1.63 -1.53; Ir 0.00 0.00 -3.63"}, "saddle of the hop": {"energy_over_the_lowest_site_eV": 0.631, "place": "a bridge", "nearest_neighbours_A": "2 Ir at 2.27", "height_over_the_clean_slab's_outermost_atom_A": 1.59, "most_displaced_atom_of_the_slab": "Ir, by 0.27 Å", "adatom's_Bader_charge_e": 0.82, "adatom's_Hirshfeld_moment_muB": 0.0, "change_in_the_work_function_eV": -0.84, "adatom's_rough_share_of_the_motion_along_the_path": 0.86, "atoms_around_the_adatom_A": "Mo 0.00 0.00 0.00; Ir -1.66 -0.05 -1.55; Ir 1.66 -0.05 -1.55; Ir 0.00 2.35 -1.46; Ir 0.00 -2.53 -1.51; Ir 0.00 -0.87 -3.68; Ir 2.85 2.37 -1.58; Ir -2.85 2.37 -1.58; Ir -2.82 -2.52 -1.59; Ir 2.82 -2.52 -1.59"}, "other site 1": {"energy_over_the_lowest_site_eV": 0.213, "place": "an fcc hollow (above no atom of the second layer)", "nearest_neighbours_A": "3 Ir at 2.33", "height_over_the_clean_slab's_outermost_atom_A": 1.54, "most_displaced_atom_of_the_slab": "Ir, by 0.25 Å", "adatom's_Bader_charge_e": 0.86, "adatom's_Hirshfeld_moment_muB": 0.0, "change_in_the_work_function_eV": -0.75, "atoms_around_the_adatom_A": "Mo 0.00 0.00 0.00; Ir -1.59 -0.92 -1.43; Ir 0.00 1.84 -1.43; Ir 1.59 -0.92 -1.43; Ir -2.84 1.64 -1.52; Ir 2.84 1.64 -1.52; Ir 0.00 -3.28 -1.52; Ir 0.00 -1.59 -3.63; Ir 1.37 0.79 -3.63; Ir -1.37 0.79 -3.63"}}, "clean_surface": {"work_function_eV": {"r²SCAN+rVV10": 5.58, "PBEsol": 5.58, "RPBE": 5.31}, "top_layer's_d_band_centre_from_the_Fermi_level_eV": {"r²SCAN+rVV10": {"Ir": -2.11}}}, "free_atom": {"moment_muB": {"r²SCAN+rVV10": 6.0, "PBEsol": 6.0, "RPBE": 6.0}}, "notes_on_the_results": {"doubts": ["For the saddle of the hop, other site 1 and clean slab, the program warned in r²SCAN+rVV10 that it couldn't rule out a lower magnetic state."]}, "run_times": ["r²SCAN+rVV10 relaxation of a bulk metal in the DFT code (1 atoms): 12 s on 8 vCPUs (AMD EPYC).", "r²SCAN+rVV10 relaxation of a clean slab (64 atoms): 1,536 s on 16 vCPUs (AMD EPYC).", "search for sites and paths on the learned potential PET-MAD-S v1.6.0 (65 atoms): 213 s on 8 vCPUs (Intel Xeon).", "r²SCAN+rVV10 single points that steer the search in the DFT code, 2 runs (65 atoms): 229 to 347 s each on 16 vCPUs (AMD EPYC, Intel Xeon).", "search for sites and paths on the learned potential PET-OMAD-S v1.0.0, corrected to the DFT points so far, 2 runs (65 atoms): 95 to 99 s each on 8 vCPUs (AMD EPYC).", "r²SCAN+rVV10 points that settle a minimum, and its search for lower states, in the DFT code, 2 runs (65 atoms): 1,242 to 2,184 s each on 16 vCPUs (AMD EPYC, Intel Xeon).", "r²SCAN+rVV10 points that settle a saddle, and its search for lower states, in the DFT code (65 atoms): 1,963 s on 16 vCPUs (AMD EPYC).", "r²SCAN+rVV10 single point of a clean slab, with the search for lower states, in the DFT code (64 atoms): 1,918 s on 16 vCPUs (AMD EPYC).", "r²SCAN+rVV10 states of a free atom in the DFT code (1 atoms): 34 s on 8 vCPUs (AMD EPYC).", "r²SCAN+rVV10 single points for the adatom's vibrations in the DFT code, 2 runs (65 atoms): 300 to 731 s each on 16 vCPUs (AMD EPYC, AMD EPYC 9755).", "PBEsol relaxation of a bulk metal in the DFT code (1 atoms): 8 s on 8 vCPUs (AMD EPYC).", "PBEsol relaxation of a clean slab, 2 runs (64 atoms): 31 to 335 s each on 16 vCPUs (AMD EPYC).", "PBEsol single point of a clean slab, with the search for lower states, in the DFT code (64 atoms): 379 s on 16 vCPUs (AMD EPYC).", "PBEsol states of a free atom in the DFT code (1 atoms): 10 s on 8 vCPUs (AMD EPYC).", "PBEsol points that settle a minimum, and its search for lower states, in the DFT code, 2 runs (65 atoms): 201 to 227 s each on 16 vCPUs (AMD EPYC).", "PBEsol points that settle a saddle, and its search for lower states, in the DFT code (65 atoms): 339 s on 16 vCPUs (AMD EPYC).", "RPBE relaxation of a bulk metal in the DFT code (1 atoms): 9 s on 8 vCPUs (AMD EPYC).", "RPBE relaxation of a clean slab, 2 runs (64 atoms): 33 to 1,202 s each on 16 vCPUs (AMD EPYC, Intel Xeon).", "RPBE single point of a clean slab, with the search for lower states, in the DFT code (64 atoms): 307 s on 16 vCPUs (AMD EPYC).", "RPBE states of a free atom in the DFT code (1 atoms): 9 s on 8 vCPUs (AMD EPYC).", "RPBE points that settle a minimum, and its search for lower states, in the DFT code, 2 runs (65 atoms): 282 to 342 s each on 16 vCPUs (AMD EPYC, Intel Xeon).", "RPBE points that settle a saddle, and its search for lower states, in the DFT code (65 atoms): 689 s on 16 vCPUs (AMD EPYC 9755)."]}